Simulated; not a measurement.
{"formula": "BaSrGe", "space_group": "Pnma", "property": "relaxed structure and formation energy", "method": {"name": "r²SCAN", "program": "dft", "known_error": "On alloys and other crystals with few anions or none in our tests, it missed measured formation enthalpies by 0.05 eV per atom and volumes by 1.5% on average. Its competing phases and elements may have used one too. Put on one zero, their energies agreed within 0.13 meV per atom in nine of ten, but about one magnetic run in fifty ended in another state."}, "notes": ["A learned potential took the relaxation's first steps, and DFT finished it. No distortion of lower symmetry was looked for, except any that an order of spins or orbitals brings, so the crystal may be unstable against one.", "The hull is built from a list of measured and predicted phases of these elements, in the same method. Most of those were relaxed by a learned potential and then loosely by DFT, which in a few left the potential's cell as it was."], "caution": "Some of these results are doubtful; see the notes after them.", "structure": {"cell": {"a": 8.626, "b": 5.272, "c": 9.626}, "sites": [["Ba", "4c", 0.0257, 0.25, 0.1753], ["Sr", "4c", 0.1447, 0.25, 0.5796], ["Ge", "4c", 0.2671, 0.25, 0.8978]], "relaxed_in": "r²SCAN", "before_relaxation": {"source": "a calculated one from the Open Quantum Materials Database", "space_group": "Pnma", "cell": {"a": 8.706, "b": 5.257, "c": 9.708}, "sites": [["Ba", "4c", 0.0288, 0.25, 0.1739], ["Sr", "4c", 0.1448, 0.25, 0.5771], ["Ge", "4c", 0.2692, 0.25, 0.8929]]}}, "values": {"formation_energy_eV_per_atom": -0.663, "energy_above_hull_meV_per_atom": 0, "cohesive_energy_eV_per_atom": 3.23, "band_gap_eV": 0.19, "gap_is_direct": true, "least_direct_gap_eV": 0.19, "density_g_per_cm3": 4.51, "volume_Å3_per_atom": 36.48, "magnetic_order": "none", "dimensions_of_bonding": 3, "is_polar": false, "nearest_neighbours_Å": {"Sr–Ge": 3.24, "Ba–Ge": 3.39}, "neighbours": {"Ba": "5 Ge (1 at 3.39, 2 at 3.72 and 2 at 3.84 Å), 6 Sr at 3.83 to 4.10 Å and 2 Ba at 4.31 Å", "Sr": "4 Ge (1 at 3.24, 2 at 3.25 and 1 at 3.26 Å), 6 Ba at 3.83 to 4.10 Å and 2 Sr at 3.94 Å", "Ge": "4 Sr (1 at 3.24, 2 at 3.25 and 1 at 3.26 Å) and 5 Ba (1 at 3.39, 2 at 3.72 and 2 at 3.84 Å)"}, "lowest_mixture_of_other_formulas": [{"formula": "BaSr3Ge2", "space_group": "Pmc2_1", "share_of_atoms": 0.667, "formation_energy_eV_per_atom": -0.652, "structure_is_from": "Alexandria"}, {"formula": "Ba2Ge", "space_group": "Pnma", "share_of_atoms": 0.333, "formation_energy_eV_per_atom": -0.64, "structure_is_from": "the Materials Project"}], "energy_above_that_mixture_meV_per_atom": -15}, "notes_on_the_results": {"notes": ["With a gap as narrow as this crystal's, r²SCAN can put the wrong valley lowest, as it does in Ge.", "The formation energy is relative to bcc Ba, fcc Sr (ferromagnetic in r²SCAN, unlike the real metal; the moments lower it by about 8 meV per atom) and diamond Ge.", "Learned potentials relaxed some other structures of this formula and put them higher, and DFT didn't calculate them, so one may still be lower. The nearest is in space group P4/nmm, and is estimated to lie about 35 meV per atom higher.", "The relaxed crystal is itself among the listed phases, one built by analogy with a form of BaCaGe.", "No moments survive from a start with parallel spins.", "The band gap is direct, at Γ.", "In r²SCAN, a gap as narrow as this crystal's is often half the real one, or less."]}, "run_times": {"relaxation_and_ground_state": ["The learned potential PET-MAD, first guess at the structure, which DFT may not use (12 atoms): 17 s on 4 vCPUs (AMD EPYC).", "r²SCAN single point, 3 runs (12 atoms): from 10 s (45 k-points, light settings) to 18 s (24 k-points, spin-polarised) on 4 vCPUs (AMD EPYC), summing to 44 s.", "r²SCAN relaxation, 2 runs (12 atoms): 7 s (90 k-points, 2 steps) and 16 s (54 k-points, 6 steps) on 16 vCPUs (AMD EPYC).", "r²SCAN single point with band energies (12 atoms, 54 k-points, bands at 78 k-points): 12 s on 16 vCPUs (AMD EPYC).", "r²SCAN single point with band energies (12 atoms, 54 k-points, bands at 4 k-points): 12 s on 4 vCPUs (AMD EPYC).", "Together these used 14 vCPU-minutes."]}}